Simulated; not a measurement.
{"formula": "Tm2Cu(SO4)2(TeO3)2", "space_group": "P-1", "property": "lattice thermal conductivity", "of": {"temperature_K": 300}, "method": {"name": "the phonons' Boltzmann equation with three-phonon, four-phonon and isotope scattering but none by spins, and wave-like tunnelling between branches, on forces from r²SCAN", "program": "Our DFT code, phono3py 4.13 and FourPhonon 1.3, with our own scripts for the force constants", "known_error": "In our test of r²SCAN near 300 K on 44 crystals that are bonded in three dimensions, it lay typically 13% above single crystals' measured values and 50% above polycrystals', and one in ten was off by a factor of 2. None of those was a metal or a magnet, or held hydrogen."}, "notes": ["The conductivity is a mean over directions, for the perfect lattice as it is at 0 K, whether or not that survives to this temperature.", "The force constants were fitted to the forces in 70 randomly displaced supercells, with Born charges found by perturbation theory in our DFT code with PBEsol+U, on the crystal as relaxed in that, with a U of 7 eV on Cu.", "The forces are those of the antiferromagnetic state that was calculated, at 0 K. Heat that the spins carry is left out, and so is their scattering of phonons. That scattering would lower the lattice's part, above all where the spins are disordered. In our test at 300 K, MnF₂, MnO and MnTe, and NiO and Fe₂O₃ with a U, came out at 0.7 to 1.4 times their measured conductivities, but Cr₂O₃ at 3.4 times.", "The strongest bonds set the cubic forces' share, which says little of a loosely held atom.", "The carriers' medians are weighted by the heat that each mode carries, and that of the free path needn't be the product of the other two. These medians follow whichever modes still carry the heat, so more scattering can raise them.", "Branches are counted from the lowest at each wavevector.", "The phonons' mesh has 315 wavevectors, and a listed mode's share of the heat is that of all its equivalent wavevectors together. The modes nearest Γ also stand for the longer waves that the mesh misses, so their shares, and those of the lowest frequencies, depend on the mesh. The four-phonon rates are sampled at random, so the lifetime and share of a mode that is scattered mostly that way can be far off.", "Tunnelling between branches is in the conductivity, and is left out of the shares of the heat and of the medians.", "The 4f levels of Tm, which scatter phonons and hold heat in a real crystal, are left out.", "An element's sites are numbered in the order in which the structure lists them.", "The heat capacity and the diffusivity too are the vibrations' alone.", "Wavevectors q are in the reciprocal axes of the conventional cell.", "Our tests of these vibrations against measurement had no crystal with a partly filled 4f shell in the core.", "The values leave out spin–orbit coupling.", "The remaining notes are on the crystal's structure and ground state.", "Tm is calculated as trivalent, with its 4f electrons held in the core, so their moment and levels are left out. Its PAW file is pslibrary's, regenerated with an added f projector that was set by agreement with VASP.", "Tm's empty 4f level may really lie below the conduction band, and narrow the gap.", "The ground state's values with spin–orbit coupling are our DFT code's without it, plus the changes that VASP finds in r²SCAN, since our DFT code can't add it with our PAW files that hold 4f electrons in the core.", "r²SCAN can choose the wrong magnetic order, or give one to a crystal that really has none."], "caution": "The crystal's structure or ground state is in some doubt; see the notes after the results.", "structure": {"cell": {"a": 5.127, "b": 7.77, "c": 8.042, "alpha": 62.46, "beta": 74, "gamma": 85.08}, "sites": [["Tm", "2i", 0.0657, 0.251, 0.5212], ["Cu", "1a", 0, 0, 0], ["Te", "2i", 0.4934, 0.7253, 0.1554], ["S", "2i", 0.2586, 0.7471, 0.7483], ["O", "2i", 0.1441, 0.7423, 0.9379], ["O", "2i", 0.1476, 0.585, 0.7354], ["O", "2i", 0.1763, 0.9237, 0.5915], ["O", "2i", 0.2491, 0.5575, 0.3911], ["O", "2i", 0.2513, 0.9273, 0.16], ["O", "2i", 0.2708, 0.1879, 0.7518], ["O", "2i", 0.4433, 0.2607, 0.2898]], "relaxed_in": "r²SCAN", "starting_structure": "a measured one from the Crystallography Open Database"}, "values": {"conductivity_W_per_m_K": 2.1, "conductivity_by_axis_W_per_m_K": {"a": 2.5, "b": 1.7, "c": 1.8}, "principal_conductivities_W_per_m_K": [1.5, 2.1, 2.6], "isotopically_pure_conductivity_W_per_m_K": 2.1, "conductivity_in_100_nm_grains_W_per_m_K": 1.7, "conductivity_by_axis_within_one_100_nm_grain_W_per_m_K": {"a": 2.0, "b": 1.4, "c": 1.4}, "frequency_below_which_heat_is_carried_in_100_nm_grains_cm-1": {"50%": 53, "90%": 290}, "percent_of_heat_by_the_lowest_three_branches_in_100_nm_grains": 67, "lattice_thermal_diffusivity_mm2_per_s": 0.92, "isochoric_heat_capacity_MJ_per_m3_K": 2.26, "heat_carriers": {"median_free_path_nm": 18, "median_speed_km_per_s": 2.3, "median_lifetime_ps": 6.8, "percent_of_heat_capacity_that_carries_half_the_heat": 0.87}, "frequency_below_which_heat_is_carried_cm-1": {"50%": 46, "90%": 219}, "percent_of_heat_by_frequency_cm-1": {"0 to 50": 56, "50 to 100": 22, "100 to 150": 6, "150 to 200": 4, "200 to 250": 2, "250 to 300": 2, "300 to 350": 1, "350 to 400": 1, "400 to 450": 1, "over 450": 5}, "percent_of_heat_by_branch": {"1": 29, "2": 29, "3": 16, "4": 2, "5": 2, "6": 1, "7 to 63": 21}, "modes_that_carry_the_most_heat": [{"branch": 2, "at": "q = (1/9, 0, 0)", "equivalent_wavevectors": 2, "frequency_cm-1": 22, "speed_km_per_s": 3.0, "lifetime_ps": 29, "percent_of_heat": 2.5}, {"branch": 2, "at": "q = (0, 1/7, 0)", "equivalent_wavevectors": 2, "frequency_cm-1": 19, "speed_km_per_s": 2.8, "lifetime_ps": 35, "percent_of_heat": 2.3}, {"branch": 1, "at": "q = (1/9, 0, 1/5)", "equivalent_wavevectors": 2, "frequency_cm-1": 25, "speed_km_per_s": 2.3, "lifetime_ps": 41, "percent_of_heat": 2.2}, {"branch": 3, "at": "q = (1/9, 0, 0)", "equivalent_wavevectors": 2, "frequency_cm-1": 36, "speed_km_per_s": 4.4, "lifetime_ps": 12, "percent_of_heat": 2.1}, {"branch": 3, "at": "q = (0, 0, 1/5)", "equivalent_wavevectors": 2, "frequency_cm-1": 38, "speed_km_per_s": 3.6, "lifetime_ps": 14, "percent_of_heat": 1.9}, {"branch": 3, "at": "q = (0, 1/7, 1/5)", "equivalent_wavevectors": 2, "frequency_cm-1": 38, "speed_km_per_s": 4.1, "lifetime_ps": 10, "percent_of_heat": 1.8}, {"branch": 3, "at": "q = (0, 1/7, 0)", "equivalent_wavevectors": 2, "frequency_cm-1": 31, "speed_km_per_s": 4.3, "lifetime_ps": 12, "percent_of_heat": 1.8}, {"branch": 1, "at": "q = (1/9, 1/7, 1/5)", "equivalent_wavevectors": 2, "frequency_cm-1": 24, "speed_km_per_s": 2.8, "lifetime_ps": 22, "percent_of_heat": 1.7}], "heat_capacity_weighted_anharmonic_linewidth_percent_of_frequency": 2.6, "cubic_forces_at_classical_thermal_displacements_percent_of_harmonic": 13, "four_phonon_percent_of_heat_carrying_phonons_scattering": 16, "tunnelling_percent_of_conductivity": 14}, "ground_state": {"method": "r²SCAN", "program": "our DFT code", "energy_above_hull_meV_per_atom": 0, "magnetic_order_without_4f_moments": "antiferromagnetic"}, "notes_on_the_results": {"notes": ["The direction of the lowest principal value lies 28° from b.", "The conductivity would be 19% higher without four-phonon scattering, and unchanged in the relaxation-time approximation.", "Our own correction for the longest sound waves, which phono3py's mesh samples poorly, gives 14% of the conductivity.", "The grains' walls are taken to scatter every phonon. The conductivity in grains includes 0.29 W/(m K) of tunnelling, which was calculated again with the walls' scattering added to the modes' widths. The values by axis within one grain include tunnelling.", "Tunnelling isn't calculated again for the mean values without four-phonon scattering and with one isotope of each element, but is held at 0.29 W/(m K).", "By the fitted force constants, the lowest optical mode at Γ is 76 cm⁻¹, with 44% of its kinetic energy on O (21% on O2 and 11% on O7), 39% on Tm and 12% on Te; and the lowest mode of the waves that double the cell, at q = (0, 1/2, 1/2), is 40 cm⁻¹, with 43% of its kinetic energy on Te, 28% on Tm and 19% on O. Under 40 cm⁻¹ the fit can be off by tens of cm⁻¹, and can hide a weak instability. A mode can be low because its atoms are heavy, so these shares needn't show which atom is held most loosely.", "A separate calculation of its harmonic spectrum, by frozen waves, found no imaginary mode at its own wavevectors.", "The remaining notes are on the crystal's structure and ground state.", "Without a U, the gap in r²SCAN of a compound with moments on an open d shell can be several times too narrow."]}, "run_times": {"this_property": ["Drawing of randomly displaced supercells: 7 s on 4 vCPUs (Intel Xeon).", "Our DFT code, r²SCAN single point, 74 runs (spin-polarised): from 41 s (126 atoms, 4 k-points) to 5.0 min (210 atoms, 9 k-points) on 16 vCPUs, summing to 2.2 h.", "Our DFT code, PBEsol+U single point, 3 runs (42 atoms, spin-polarised): from 28 s (3×3×3 k-mesh) to 88 s (100 k-points) on 16 vCPUs (AMD EPYC), summing to 2.6 min.", "Our DFT code, PBEsol+U search for the lowest filling of the orbitals (42 atoms, 8 k-points, spin-polarised, light settings): 54 s on 4 vCPUs (AMD EPYC).", "Our DFT code, PBEsol+U relaxation (42 atoms, 3×3×3 k-mesh, spin-polarised, 11 steps): 3.7 min on 16 vCPUs (AMD EPYC).", "Our DFT code, PBEsol+U single point with band energies, 2 runs (42 atoms, 100 k-points, spin-polarised): 2.0 min (bands at 60 k-points) and 3.0 min (bands at 98 k-points) on 16 vCPUs (AMD EPYC).", "Our DFT code, PBEsol+U DFPT permittivity and Born charges with their ground state (42 atoms, 36 k-points, 4×4×4 k-mesh for the field's response in a reduced basis, spin-polarised): 9.3 min on 32 vCPUs (AMD EPYC).", "phono3py and FourPhonon, phonon Boltzmann transport with three-phonon scattering and randomly sampled four-phonon processes, after a fit of force constants to given forces (21 atoms, 315 three-phonon q-points): 20 min on 16 vCPUs (AMD EPYC).", "Together these used 48 vCPU-hours."]}}